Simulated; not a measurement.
{"formula": "SrAl2TeO6", "space_group": "C2/c", "property": "lattice thermal conductivity", "of": {"temperature_K": 600}, "method": {"name": "the phonons' Boltzmann equation with three-phonon, four-phonon and isotope scattering, and wave-like tunnelling between branches, on forces from r²SCAN", "program": "The DFT code, phono3py 4.13 and FourPhonon 1.3, with our own scripts for the force constants", "known_error": "In our test of r²SCAN near 300 K on 44 crystals that are bonded in three dimensions, it lay typically 13% above single crystals' measured values and 50% above polycrystals', and one in ten was off by a factor of 2."}, "notes": ["The crystal is taken as perfectly ordered, and any mixing of its elements on one kind of site, as in a solid solution, would usually lower the conductivity, and greatly if their masses differ widely.", "The conductivity is a mean over directions, for the perfect lattice as it is at 0 K, whether or not that survives to this temperature.", "The force constants were fitted to the forces in 70 randomly displaced supercells, with Born charges found by perturbation theory with r²SCAN.", "The strongest bonds set the cubic forces' share, which says little of a loosely held atom.", "The carriers' medians are weighted by the heat that each mode carries, and that of the free path needn't be the product of the other two. These medians follow whichever modes still carry the heat, so more scattering can raise them.", "Branches are counted from the lowest at each wavevector.", "The phonons' mesh has 350 wavevectors, and a listed mode's share of the heat is that of all its equivalent wavevectors together. The modes nearest Γ also stand for the longer waves that the mesh misses, so their shares, and those of the lowest frequencies, depend on the mesh.", "Tunnelling between branches is in the conductivity, and is left out of the shares of the heat and of the medians.", "An element's sites are numbered in the order in which the structure lists them.", "Wavevectors q are in the reciprocal axes of the conventional cell.", "The values leave out spin–orbit coupling.", "The remaining notes are on the crystal's structure and ground state.", "The gap in r²SCAN is typically 20 to 30% too narrow, by our tests."], "structure": {"cell": {"a": 10.398, "b": 9.767, "c": 5.727, "beta": 106.48}, "sites": [["Sr", "4e", 0, 0.158, 0.25], ["Al", "8f", 0.2162, 0.0935, 0.7994], ["Te", "4e", 0, 0.6308, 0.25], ["O", "8f", 0.115, 0.2388, 0.6688], ["O", "8f", 0.1169, 0.3524, 0.1063], ["O", "8f", 0.1682, 0.0147, 0.0392]], "relaxed_in": "r²SCAN", "starting_structure": "a calculated one from the Alexandria database"}, "values": {"conductivity_W_per_m_K": 3.0, "conductivity_by_axis_W_per_m_K": {"a": 2.8, "b": 2.5, "c": 3.3}, "principal_conductivities_W_per_m_K": [2.5, 2.7, 3.7], "isotopically_pure_conductivity_W_per_m_K": 3.0, "conductivity_in_100_nm_grains_W_per_m_K": 2.4, "conductivity_by_axis_within_one_100_nm_grain_W_per_m_K": {"a": 2.3, "b": 1.9, "c": 2.9}, "frequency_below_which_heat_is_carried_in_100_nm_grains_cm-1": {"50%": 68, "90%": 303}, "percent_of_heat_by_the_lowest_three_branches_in_100_nm_grains": 61, "lattice_thermal_diffusivity_mm2_per_s": 1.1, "isochoric_heat_capacity_MJ_per_m3_K": 2.7, "heat_carriers": {"median_free_path_nm": 16, "median_speed_km_per_s": 2.9, "median_lifetime_ps": 5.5, "percent_of_heat_capacity_that_carries_half_the_heat": 0.74}, "frequency_below_which_heat_is_carried_cm-1": {"50%": 59, "90%": 269}, "percent_of_heat_by_frequency_cm-1": {"0 to 50": 42, "50 to 100": 33, "100 to 150": 5, "150 to 200": 6, "200 to 250": 4, "250 to 300": 3, "300 to 350": 2, "350 to 400": 1, "over 400": 5}, "percent_of_heat_by_branch": {"1": 31, "2": 21, "3": 18, "4": 3, "5": 3, "6": 1, "7 to 60": 23}, "modes_that_carry_the_most_heat": [{"branch": 3, "at": "q = (1/5, 0, 0)", "equivalent_wavevectors": 2, "frequency_cm-1": 41, "speed_km_per_s": 6.2, "lifetime_ps": 20, "percent_of_heat": 4.3}, {"branch": 1, "at": "q = (0, 1/5, 0)", "equivalent_wavevectors": 2, "frequency_cm-1": 22, "speed_km_per_s": 3.2, "lifetime_ps": 58, "percent_of_heat": 3.5}, {"branch": 3, "at": "q = (0, 0, 1/7)", "equivalent_wavevectors": 2, "frequency_cm-1": 59, "speed_km_per_s": 6.3, "lifetime_ps": 9.0, "percent_of_heat": 2.6}, {"branch": 1, "at": "q = (1/5, 1/5, 0)", "equivalent_wavevectors": 4, "frequency_cm-1": 23, "speed_km_per_s": 2.7, "lifetime_ps": 34, "percent_of_heat": 2.5}, {"branch": 1, "at": "q = (0, 0, 1/7)", "equivalent_wavevectors": 2, "frequency_cm-1": 28, "speed_km_per_s": 3.4, "lifetime_ps": 28, "percent_of_heat": 2.4}, {"branch": 1, "at": "q = (1/5, 0, 0)", "equivalent_wavevectors": 2, "frequency_cm-1": 22, "speed_km_per_s": 3.3, "lifetime_ps": 34, "percent_of_heat": 2.1}, {"branch": 2, "at": "q = (1/5, 1/5, 0)", "equivalent_wavevectors": 4, "frequency_cm-1": 35, "speed_km_per_s": 3.6, "lifetime_ps": 15, "percent_of_heat": 2.0}, {"branch": 3, "at": "q = (0, 1/5, 0)", "equivalent_wavevectors": 2, "frequency_cm-1": 30, "speed_km_per_s": 4.2, "lifetime_ps": 18, "percent_of_heat": 2.0}], "heat_capacity_weighted_anharmonic_linewidth_percent_of_frequency": 3.6, "cubic_forces_at_classical_thermal_displacements_percent_of_harmonic": 21, "four_phonon_percent_of_heat_carrying_phonons_scattering": 11, "tunnelling_percent_of_conductivity": 19}, "ground_state": {"method": "r²SCAN", "program": "dft", "energy_above_hull_meV_per_atom": 50, "magnetic_order": "none"}, "notes_on_the_results": {"notes": ["The direction of the lowest principal value lies along b.", "The conductivity would be 10% higher without four-phonon scattering, and unchanged in the relaxation-time approximation.", "Our own correction for the longest sound waves, which phono3py's mesh samples poorly, gives 12% of the conductivity.", "The grains' walls are taken to scatter every phonon. The conductivity in grains includes 0.57 W/(m K) of tunnelling, which was calculated again with the walls' scattering added to the modes' widths. The values by axis within one grain include tunnelling.", "Tunnelling isn't calculated again for the mean values without four-phonon scattering and with one isotope of each element, but is held at 0.57 W/(m K).", "By the fitted force constants, the lowest optical mode at Γ is 58 cm⁻¹, with 38% of its kinetic energy on Sr, 25% on O (13% on O2), 20% on Te and 17% on Al; and the lowest mode of the waves that double the cell, at q = (1/2, 1/2, 0), is 44 cm⁻¹, with 35% of its kinetic energy on Sr, 27% on Te, 25% on O (11% on O3) and 14% on Al. A mode can be low because its atoms are heavy, so these shares needn't show which atom is held most loosely.", "A separate calculation of its harmonic spectrum, by frozen waves, found no imaginary mode at its own wavevectors."]}, "run_times": {"this_property": ["Drawing of randomly displaced supercells: 2 s on 4 vCPUs (AMD EPYC).", "r²SCAN single point, 70 runs: from 7 s (80 atoms, 3 k-points) to 23 s (100 atoms, 2×2×2 k-mesh) on 16 vCPUs (AMD EPYC), summing to 15 min.", "r²SCAN single point, 4 runs (60 atoms, 4 k-points): 16 to 18 s each on 4 vCPUs (AMD EPYC), summing to 69 s.", "r²SCAN DFPT permittivity and Born charges with their ground state (20 atoms, 36 k-points, further k-points of its own for the field's response): 13 s on 16 vCPUs (AMD EPYC).", "phono3py and FourPhonon, phonon Boltzmann transport with three-phonon scattering and randomly sampled four-phonon processes, after a fit of force constants to given forces (20 atoms, 350 three-phonon q-points): 5.6 min on 16 vCPUs (AMD EPYC).", "Together these used 5.7 vCPU-hours."]}}